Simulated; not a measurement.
{"formula": "Cu2HgSnSe4", "space_group": "Pmn2_1", "property": "Mössbauer parameters", "of": {"nucleus": "119Sn"}, "method": {"name": "r²SCAN+rVV10", "program": "dft", "known_error": "In our tests its isomer shifts missed 27 measured ones by 0.12 mm/s on average, and its splittings were typically a quarter off, and too large for tin(II)."}, "notes": ["The parameters are for atoms at rest. Velocities are for the γ ray of 23.87 keV. The splitting has the sign of eQVzz, for the excited level's tabulated quadrupole moment Q of −132 mb (Stone, IAEA, INDC(NDS)-0833, 2021).", "The isomer shift is against CaSnO₃ or SnO₂, from the density at the nucleus by a straight line that is fitted to the measured shifts of 27 sites. How well it ranks similar crystals hasn't been tested.", "Spin–orbit coupling is left out, which can move the gradients at and beside Hg and Sn. In our tests it moved some heavy elements' by next to nothing, and Bi's in Bi₂Se₃ by over half.", "The remaining notes are on the crystal's structure and ground state.", "r²SCAN+rVV10 puts Cu's and Ag's filled d levels too high, so such a compound's gap is typically 0.6 to 1.1 eV too narrow, and can close."], "caution": "The crystal's structure or ground state is in some doubt; see the notes after the results.", "structure": {"cell": {"a": 8.212, "b": 7.027, "c": 6.734}, "sites": [["Cu", "4b", 0.2496, 0.1656, 0], ["Hg", "2a", 0, 0.3434, 0.4963], ["Sn", "2a", 0, 0.6696, 0.0016], ["Se", "2a", 0, 0.3152, 0.1011], ["Se", "2a", 0, 0.7033, 0.6192], ["Se", "4b", 0.2453, 0.8516, 0.1437]], "relaxed_in": "r²SCAN+rVV10", "starting_structure": "a calculated one from the Open Quantum Materials Database"}, "values": {"sites": {"Sn": {"isomer_shift_mm_per_s": 1.88, "quadrupole_splitting_mm_per_s": -0.1, "Vzz_1e21_V_per_m2": 1.12, "asymmetry": 0.54, "Vzz_axis": "towards a neighbouring Se"}}}, "ground_state": {"method": "r²SCAN+rVV10", "program": "dft", "energy_above_hull_meV_per_atom": 12, "magnetic_order": "none"}, "notes_on_the_results": {"notes": ["By Löwdin's projections, Sn's valence shell holds 1.34 s and 2.04 p electrons, of which the p orbital along the axis of Vzz holds 0.68 electrons, and the two across it 0.68 each on average. These counts move charge from anions to cations, so they compare only between sites with like neighbours, and to about 0.03 electron. In our tests an imbalance of under 0.2 electron followed the gradient poorly. In a few test crystals an s electron was worth about +3.6 mm/s of shift, and a p electron −0.4.", "The remaining notes are on the crystal's structure and ground state.", "Another structure of this formula, a measured one (COD 1531986) in space group I-42m, lies 6 meV per atom below the crystal."]}, "run_times": {"this_property": ["r²SCAN+rVV10 single point with electric field gradients, 2 runs (16 atoms): 32 s (240 k-points) and 44 s (490 k-points) on 16 vCPUs (AMD EPYC).", "r²SCAN+rVV10 single point (16 atoms, 240 k-points): 54 s on 16 vCPUs (AMD EPYC).", "Together these used 35 vCPU-minutes."]}}